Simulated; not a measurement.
{"formula": "C10H18MnN2O8", "space_group": "P2_1/c", "property": "band gap and magnetic moments under pressure", "method": {"name": "r²SCAN+rVV10, from cells of slightly less and more volume with the shape and atoms relaxed, at 0 K", "program": "dft", "known_error": "In our tests of r²SCAN on nine mostly stiff crystals without moments, the gap's dE/d ln V was on average 1.0 eV from the measured one and its dE/dP 7 meV per GPa, though a soft crystal's error per GPa can be many times that, and those tests say nothing of a magnet's slopes."}, "notes": ["Its molecules, chains or layers are only weakly bound to one another, so the modulus, and any slope per GPa, is rough.", "The remaining notes are on the crystal's structure and ground state.", "Without a U, the gap in r²SCAN+rVV10 of a compound with moments on an open d shell can be several times too narrow.", "r²SCAN+rVV10 can choose the wrong magnetic order, or give one to a crystal that really has none."], "caution": "The crystal's structure or ground state is in some doubt; see the notes after the results.", "structure": {"cell": {"a": 8.387, "b": 11.926, "c": 8.032, "beta": 115.36}, "sites": [["N", "4e", 0.4284, 0.2171, 0.0145], ["H", "4e", 0.1281, 0.663, 0.7503], ["H", "4e", 0.1207, 0.7136, 0.5635], ["H", "4e", 0.165, 0.2434, 0.9316], ["H", "4e", 0.3302, 0.125, 0.4063], ["H", "4e", 0.3097, 0.6834, 0.3063], ["H", "4e", 0.3781, 0.626, 0.5292], ["H", "4e", 0.4529, 0.5647, 0.3737], ["H", "4e", 0.4724, 0.665, 0.1086], ["H", "4e", 0.5376, 0.124, 0.6072], ["Mn", "2a", 0, 0, 0], ["C", "4e", 0.0102, 0.0351, 0.3864], ["C", "4e", 0.038, 0.5772, 0.9696], ["C", "4e", 0.2693, 0.1798, -0.0142], ["C", "4e", 0.4191, 0.6431, 0.4197], ["C", "4e", 0.4568, 0.1669, 0.4781], ["O", "4e", 0.0236, 0.0792, 0.2517], ["O", "4e", 0.0844, 0.6704, 0.9331], ["O", "4e", 0.1493, 0.6454, 0.6408], ["O", "4e", 0.2389, 0.0815, 0.0158]], "relaxed_in": "r²SCAN+rVV10", "starting_structure": "a measured one from the Crystallography Open Database"}, "values": {"gap_slope_with_pressure_meV_per_GPa": -158, "gap_slope_with_log_volume_eV": 2.74, "least_direct_gap_slope_with_log_volume_eV": 2.76, "log_moment_slope_with_log_volume": 0.01, "hydrostatic_bulk_modulus_GPa": 17.3}, "ground_state": {"method": "r²SCAN+rVV10", "program": "dft", "energy_above_hull_meV_per_atom": 182, "band_gap_eV": 2.36, "magnetic_order": "antiferromagnetic"}, "notes_on_the_results": {"notes": ["With 2% less and more volume (steps of 0.02 in ln V), and the shape and atoms relaxed, in the same magnetic order, the pressure changes by +0.37 and −0.32 GPa, which is a bulk modulus of 17.3 GPa. Each 1% of volume changes a by 0.27%, b by 0.35% and c by 0.17%, and the angles too.", "The r²SCAN+rVV10 gap changes by −58 meV when squeezed and by +52 meV when stretched, so dE/d ln V is 2.74 eV and dE/dP is −158.4 meV per GPa.", "The least direct gap changes by −58 meV when squeezed and by +52 meV when stretched, so its dE/d ln V is 2.76 eV and its dE/dP is −159.8 meV per GPa.", "The integral of the spin density's size, which is 0.13 μB per atom, changes by −0.01% when squeezed and by +0.01% when stretched, so d ln m/d ln V is 0.01.", "The remaining notes are on the crystal's structure and ground state.", "The crystal's relaxation moved far from the starting structure.", "The spins lie 7.2 Å or more apart and hardly couple, so they would be paramagnetic at all but the lowest temperatures."]}, "run_times": {"this_property": ["r²SCAN+rVV10 relaxation in a fixed cell, 9 runs (156 atoms, 36 k-points, spin-polarised): from 3.5 min (4 steps) to 10 min (11 steps) on 16 vCPUs, summing to 53 min.", "r²SCAN+rVV10 single point with band energies, 3 runs (156 atoms, 36 k-points, bands at 17 k-points, spin-polarised): 2.3 to 4.9 min each on 16 vCPUs, summing to 9.9 min.", "Together these used 17 vCPU-hours."]}}